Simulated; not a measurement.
{"formula": "Y3BiSb2", "space_group": "Immm", "property": "orbital make-up of the electronic states", "method": {"name": "r²SCAN+rVV10, with Löwdin's projections of the states", "program": "our DFT code", "known_error": "In our tests on 61 crystals, our DFT code and VASP agreed within 0.05 eV on a centre and 1 point on a share nine times in ten, but another choice of orbitals often changes a share by 10 to 60% of itself, and typically moves a centre by 0.1 eV, or by 0.3 for an early metal's d and 0.7 for a metal's p."}, "notes": ["Our DFT code projects the states on free atoms' orbitals, made orthogonal by Löwdin's method, and our own script averages over energy, so counts and shares are approximate.", "A shell's centre is the mean energy of the middle 80% of its filled states, over all its element's atoms, and its marks are the means around their 10% and 90% points. Its count includes its share of the bonds, so a formally empty shell has one too.", "Energies are from the Fermi level, and states are counted down to −17 eV. A shell may have gaps between its marks, so its centre is a mean and needn't be a level. Weight in a distant band can pull a mark far out, and the centre too.", "Densities of states are of both spins, and are converged to about 5%, except beside narrow peaks and in dips. Those at the Fermi level are averaged over about 0.1 eV, so beside a steep edge they take in its tail.", "The rest of the states lies in shells that aren't named, such as most elements' outer s, or in no orbital, as between the atoms. Most metals' empty p shells aren't projected on, so their neighbours' counts and shares take in part of that weight.", "The d shell of Y is wide enough to take in part of the neighbours' states, so its weight in the filled states and at the Fermi level can be too high.", "These states are calculated without spin–orbit coupling, which would split Bi 6p and Sb 5p."], "structure": {"cell": {"a": 4.396, "b": 6.221, "c": 13.197}, "sites": [["Y", "2a", 0, 0, 0], ["Y", "4i", 0, 0, 0.3301], ["Bi", "2d", 0.5, 0, 0.5], ["Sb", "4j", 0.5, 0, 0.1657]], "relaxed_in": "r²SCAN+rVV10", "starting_structure": "a calculated one from the Alexandria database"}, "values": {"filled_shells": {"Y 4d": {"electrons_per_atom": 2.0, "centre_eV": null, "lower_mark_eV": null, "upper_mark_eV": -1.1}, "Bi 6s": {"electrons_per_atom": 1.6, "centre_eV": -10.82, "lower_mark_eV": -11.1, "upper_mark_eV": -10.0}, "Bi 6p": {"electrons_per_atom": 3.9, "centre_eV": -2.18, "lower_mark_eV": -3.6, "upper_mark_eV": -1.1}, "Sb 5s": {"electrons_per_atom": 1.5, "centre_eV": -9.2, "lower_mark_eV": -9.6, "upper_mark_eV": -8.5}, "Sb 5p": {"electrons_per_atom": 3.9, "centre_eV": -2.34, "lower_mark_eV": -3.7, "upper_mark_eV": -1.2}}, "states_at_the_fermi_level_per_eV_per_atom": 0.11, "mean_states_per_eV_per_atom_in_ranges_from_the_fermi_level": {"−1.5 to 0 eV": 0.38, "−0.3 to 0 eV": 0.1, "0 to 0.3 eV": 0.12, "0 to 1.5 eV": 0.29}, "shares_at_the_fermi_level_percent": {"Y 4d": 60, "Sb 5p": 23, "Bi 6p": 14, "the rest": 3}, "states_at_the_fermi_level_per_eV_per_atom_of_its_element": {"Y 4d": 0.14, "Bi 6s": 0.0, "Bi 6p": 0.094, "Sb 5s": 0.0, "Sb 5p": 0.079}}, "ground_state": {"method": "r²SCAN+rVV10", "program": "our DFT code", "energy_above_hull_meV_per_atom": 1, "magnetic_order": "none"}, "notes_on_the_results": {"notes": ["Part of Y 4d lies far down, among the s bands, which pull its lower mark down to −7.6 eV, and can pull its centre too, which comes out at −2.49 eV, so neither is given as a value.", "Within 1.5 eV of the Fermi level the density of states, per eV and atom and averaged over about 0.1 eV, is highest (1.04) at the lower end of that range. Within 1.5 eV of the Fermi level it is lowest (0.10) at −0.25 eV."]}, "run_times": {"this_property": ["Our DFT code, r²SCAN+rVV10 single point with density of states (6 atoms, 9×9×9 k-mesh, 16×16×16 k-mesh for the density of states): 43 s on 16 vCPUs (Intel Xeon)."]}}